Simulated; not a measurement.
{"formula": "Sr3Zn2As4", "space_group": "C2/m", "property": "Bader charges", "method": {"name": "r²SCAN+rVV10, with Bader's analysis of the density", "program": "our DFT code", "known_error": "In our tests on over 100 crystals, our DFT code's and VASP's mean charges of an element differed by 0.01 e in the median, and by about 0.3 e at most, in perchlorates, where our DFT code's match a calculation with all the electrons."}, "notes": ["Sites are numbered by element in the order of the structure's list, and are given only where an element's atoms differ by 0.05 e or more.", "A Bader charge is not an oxidation state: in a salt it's usually smaller, and in an alloy it also counts how the atoms share the space.", "Our own script averages the atoms' charges, and gives any maximum of the density on a bond between two like atoms of a non-metal or metalloid to those atoms.", "Electrons between the atoms, as in an electride, count as an atom's unless the density has a maximum there."], "caution": "The crystal's structure or ground state is in some doubt; see the notes after the results.", "structure": {"cell": {"a": 16.078, "b": 4.302, "c": 6.931, "beta": 112.67}, "sites": [["Sr", "2a", 0, 0, 0], ["Sr", "4i", 0.1424, 0, 0.5801], ["Zn", "4i", 0.3283, 0, 0.0314], ["As", "4i", 0.2066, 0, 0.1868], ["As", "4i", 0.4915, 0, 0.3148]], "relaxed_in": "r²SCAN+rVV10", "starting_structure": "a calculated one, made by putting other elements into a structure from the Materials Project or the Crystallography Open Database and relaxing it with the learned potential PET-OMat"}, "values": {"mean_charges_e": {"Sr": 1.42, "Zn": 0.4, "As": -1.27}, "charges_of_unlike_sites_e": {"As1": -1.36, "As2": -1.17}, "mean_basin_volumes_Å3": {"Sr": 19.2, "Zn": 15.9, "As": 32.9}}, "ground_state": {"method": "r²SCAN+rVV10", "program": "our DFT code", "energy_above_hull_meV_per_atom": 0, "magnetic_order": "none"}, "notes_on_the_results": {"notes": ["The remaining notes are on the crystal's structure and ground state.", "The ground state's bands, in r²SCAN+rVV10, touch or overlap only slightly, and that functional can close a real gap."]}, "run_times": {"this_property": ["Our DFT code, r²SCAN+rVV10 single point with Bader charges (9 atoms, 432 k-points): 16 s on 16 vCPUs (AMD EPYC)."]}}